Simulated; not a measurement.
{"formula": "C16H12N2O2", "space_group": "P-1", "property": "relaxed structure and formation energy", "method": {"name": "r²SCAN+rVV10", "program": "dft", "known_error": "On molecular and organic crystals with hydrogen in our tests, none with a Hubbard U, it put 14 formation energies 0.1 eV per atom below their measured enthalpies, and made volumes 5% too small, on average. Its competing phases and elements may have used any of our builds. Put on one zero, their energies agreed within 0.13 meV per atom in nine of ten, but about one magnetic run in fifty ended in another state."}, "notes": ["The hull is built from a list of measured and predicted phases of these elements, in the same method. Most of those were relaxed by a learned potential and then loosely by DFT, which in a few left the potential's cell as it was.", "The formation energy leaves out zero-point energy, which matters with so much hydrogen.", "The cohesive energy is relative to free atoms, and not to free molecules.", "An organic compound can lie far above the hull and still keep, since its bonds change only over high barriers.", "The groups are judged by their atoms' distances, and leave out bonds to metals.", "A label such as C1 counts that element's sites, in the structure's order.", "The formation energy is relative to graphite, H₂ molecules, O₂ molecules and N₂ molecules.", "Our list of phases has no other structure of this formula, so none was compared.", "In a crystal of molecules, the gap in r²SCAN+rVV10 was typically 35 to 45% narrower than by G₀W₀ in our tests."], "structure": {"cell": {"a": 5.742, "b": 6.592, "c": 8.651, "alpha": 77.88, "beta": 71.02, "gamma": 66.77}, "sites": [["C", "2i", 0.0016, 0.454, 0.209], ["C", "2i", 0.0577, 0.8052, 0.1015], ["C", "2i", 0.0547, 0.2561, 0.302], ["C", "2i", 0.2037, 0.0631, 0.8894], ["C", "2i", 0.2263, 0.2077, 0.4008], ["C", "2i", 0.2613, 0.8677, 0.9916], ["C", "2i", 0.2818, 0.5663, 0.307], ["C", "2i", 0.3347, 0.357, 0.404], ["H", "2i", 0.0328, 0.86, 0.7022], ["H", "2i", 0.1329, 0.4941, 0.8666], ["H", "2i", 0.27, 0.0499, 0.4752], ["H", "2i", 0.3614, 0.1132, 0.8036], ["H", "2i", 0.4645, 0.765, 0.9851], ["H", "2i", 0.4591, 0.3281, 0.4836], ["O", "2i", 0.3655, 0.7125, 0.3079], ["N", "2i", 0.1164, 0.602, 0.2055]], "relaxed_in": "r²SCAN+rVV10", "before_relaxation": {"source": "a measured one from the Crystallography Open Database", "space_group": "P-1", "cell": {"a": 5.891, "b": 6.703, "c": 8.871, "alpha": 76.5, "beta": 71.33, "gamma": 67.44}, "sites": [["C", "2i", 0.0111, 0.4542, 0.2102], ["C", "2i", 0.0594, 0.8083, 0.1019], ["C", "2i", 0.0634, 0.2598, 0.3026], ["C", "2i", 0.193, 0.0645, 0.8867], ["C", "2i", 0.2297, 0.2139, 0.4004], ["C", "2i", 0.2528, 0.8713, 0.9891], ["C", "2i", 0.2806, 0.5703, 0.305], ["C", "2i", 0.3323, 0.3613, 0.4027], ["H", "2i", 0.0084, 0.8417, 0.698], ["H", "2i", 0.1015, 0.5125, 0.8526], ["H", "2i", 0.2689, 0.0802, 0.4641], ["H", "2i", 0.3218, 0.1082, 0.8109], ["H", "2i", 0.4217, 0.7847, 0.9818], ["H", "2i", 0.4395, 0.3273, 0.4693], ["O", "2i", 0.3645, 0.7134, 0.3041], ["N", "2i", 0.1202, 0.6045, 0.2063]]}}, "values": {"formation_energy_eV_per_atom": -0.101, "energy_above_hull_meV_per_atom": 214, "cohesive_energy_eV_per_atom": 5.31, "band_gap_eV": 2.81, "gap_is_direct": false, "least_direct_gap_eV": 2.9, "density_g_per_cm3": 1.55, "volume_Å3_per_atom": 8.85, "magnetic_order": "none", "covalent_groups_of_non_metals_per_formula_unit": {"C16H12N2O2": 1}, "dimensions_of_bonding": 0, "is_polar": false, "nearest_neighbours_Å": {"C–H": 1.08, "C–O": 1.24, "C–C": 1.36, "C–N": 1.37}, "neighbours": {"C1": "1 H at 1.08 Å, 1 C at 1.36 Å and 1 N at 1.37 Å (C–C–N 122°)", "C2": "2 C at 1.39 Å and 1 N at 1.43 Å", "C3, C4, C5, C6 and C8": "1 H at 1.08 to 1.09 Å and 2 C at 1.36 to 1.43 Å (C–C–C 118 to 122°)", "C7": "1 O at 1.24 Å, 1 N at 1.42 Å and 1 C at 1.43 Å", "H1, H2, H3, H4, H5 and H6": "1 C at 1.08 to 1.09 Å", "O": "1 C at 1.24 Å", "N": "3 C (1 at 1.37, 1 at 1.42 and 1 at 1.43 Å)"}, "lowest_mixture_of_other_formulas": [{"formula": "C", "share_of_atoms": 0.484}, {"formula": "NH3·H2O", "space_group": "Pbca", "share_of_atoms": 0.438, "formation_energy_eV_per_atom": -0.675}, {"formula": "CH4", "space_group": "I-43m", "share_of_atoms": 0.078, "formation_energy_eV_per_atom": -0.258, "structure_is_from": "the Materials Project"}], "energy_above_that_mixture_meV_per_atom": 214}, "measured": ["Measured at 295 K: a = 5.891 Å, b = 6.703 Å, c = 8.871 Å, α = 76.50°, β = 71.33° and γ = 67.44° (Li et al., Acta Crystallographica E, 2006; COD 2211163). The relaxed volume is 6.8% smaller. In the measured cell, the relaxed fractional coordinates put every atom but H within 0.08 Å of its measured place, and every H within 0.25 Å. A measured place of H is often rough, above all where it was found with X-rays, which hardly see H and put it too near the atom that it is bonded to.", "Measured: volume 9.50 Å³/atom (295 K, diffraction)."], "notes_on_the_results": {"notes": ["DFT reaches this structure both by itself and after a learned potential has taken the relaxation's first steps. No distortion of lower symmetry was looked for, except any that an order of spins or orbitals brings, so the crystal may be unstable against one.", "Its volume ends 7% smaller than in the measured structure from which it began. The calculation leaves out thermal and zero-point expansion.", "The strongest bonds, judged by their lengths, form separate C₁₆H₁₂O₂N₂ groups, and the shortest contact between those is H–O at 2.16 Å. Between atoms other than H it is C–O at 3.21 Å.", "No moments survive from a start with parallel spins.", "The band gap is indirect, from a point near k = (0.3, 0.23, −0.26) to the zone-boundary point k = (0.5, 0, 0.5). The least direct gap lies at the zone-boundary point k = (0.5, 0.5, 0). Here k is in the reciprocal axes of the conventional cell."]}, "run_times": {"relaxation_and_ground_state": ["The learned potential PET-MAD, first guess at the structure, which DFT may not use (32 atoms): 21 s on 4 vCPUs (Intel Xeon).", "r²SCAN+rVV10 single point, 2 runs (32 atoms, 32 k-points, spin-polarised): 7 to 9 s each on 16 vCPUs (AMD EPYC).", "r²SCAN+rVV10 relaxation, 4 runs (32 atoms): from 9 s (24 k-points, 9 steps) to 16 s (32 k-points, 13 steps) on 16 vCPUs (AMD EPYC), summing to 50 s.", "r²SCAN+rVV10 single point with band energies, 3 runs (32 atoms, 32 k-points): from 6 s (bands at 30 k-points) to 8 s (bands at 156 k-points) on 16 vCPUs (AMD EPYC), summing to 21 s.", "Together these used 25 vCPU-minutes."]}}